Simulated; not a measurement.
{"formula": "K4CaNp3O12", "space_group": "Im-3m", "property": "lattice thermal conductivity", "of": {"temperature_K": 600}, "method": {"name": "the phonons' Boltzmann equation with three-phonon, four-phonon and isotope scattering but none by spins, and wave-like tunnelling between branches, on forces from r²SCAN", "program": "The DFT code, phono3py 4.13 and FourPhonon 1.3, with our own scripts for the force constants", "known_error": "In our tests near 300 K, some in PBEsol, crystals that were too anharmonic for this method or had imaginary modes came out at 0.3 to 4 times the measured value."}, "notes": ["The crystal is taken as perfectly ordered, and any mixing of its elements on one kind of site, as in a solid solution, would usually lower the conductivity, and greatly if their masses differ widely.", "The forces are those of the antiferromagnetic state that was calculated, at 0 K. Heat that the spins carry is left out, and so is their scattering of phonons. That scattering would lower the lattice's part, above all where the spins are disordered. In our test at 300 K, MnF₂, MnO and MnTe, and NiO and Fe₂O₃ with a U, came out at 0.7 to 1.4 times their measured conductivities, but Cr₂O₃ at 3.4 times.", "An element's sites are numbered in the order in which the structure lists them.", "Np is taken as one isotope, and the defects that radioactive decay leaves in a real crystal, which lower its conductivity, are left out.", "Wavevectors q are in the reciprocal axes of the conventional cell.", "The vibrations are calculated without spin–orbit coupling, which can shift them with such heavy atoms.", "We haven't tested the vibrations of any compound of Np, Pu, Am or Cm against measurement.", "The remaining notes are on the crystal's structure and ground state.", "A partly filled 5f shell has several states in r²SCAN, and a calculation can end in one that is up to 0.1 eV per atom above the lowest, with another gap and another ranking of the magnetic orders.", "The ground state's moments on neptunium are the spins alone, without the orbital moments that spin–orbit coupling brings. The real moments on neptunium, and their order, may be quite different, or they may vanish.", "r²SCAN puts the filled 5f levels of neptunium too high and the empty ones too low, so the real gap may be much wider than r²SCAN's, as it was by 1.5 to 2 eV in our tests of three dioxides.", "With spin–orbit coupling a gap in r²SCAN is usually too narrow, so it needn't be nearer the real one than the gap without.", "r²SCAN can choose the wrong magnetic order, or give one to a crystal that really has none."], "caution": "Some of these results are doubtful; see the notes after them.", "values": {"conductivity_W_per_m_K": null}, "structure": {"cell": {"a": 8.535}, "sites": [["K", "8c", 0.25, 0.25, 0.25], ["Ca", "2a", 0, 0, 0], ["Np", "6b", 0, 0.5, 0.5], ["O", "12d", 0.25, 0, 0.5], ["O", "12e", 0.2742, 0, 0]], "relaxed_in": "r²SCAN", "starting_structure": "a calculated one from the Alexandria database"}, "ground_state": {"method": "r²SCAN", "program": "dft", "energy_above_hull_meV_per_atom": 0, "magnetic_order": "antiferromagnetic"}, "notes_on_the_results": {"notes": ["The conductivity isn't settled, since at 600 K the calculated widths of its phonons are on average 18.6% of their frequencies, counting none as over 100%, and we trust this perturbation theory only up to 8%. Without four-phonon scattering, whose calculated rates are unsure once they are so high, the mean width would be 7.9%. The fitted force constants give no imaginary phonon.", "The solution itself came to 1.18 W/(m K), as a mean over directions. That and the figures below may be far off, and count as no values. In our tests, crystals that were too anharmonic mostly came out at 0.4 to 0.9 times their measured conductivities, but CuI at 4 times. The force constants were fitted to the forces in 18 randomly displaced supercells, with Born charges found by perturbation theory with PBEsol+U, on the crystal as relaxed in that, with a U of 4 eV on Np.", "The heat capacity is 2.54 MJ/(m³ K). In displacements as large as classical thermal motion's, the cubic forces are 20% of the harmonic ones. The strongest bonds set that figure, which says little of a loosely held atom. Over all the modes, most of which carry little heat, the phonons' widths are on average 18.6% of their frequencies, and would be 7.9% without four-phonon scattering. Four-phonon collisions make 32% of the scattering of those that carry the heat.", "Half of the heat is carried by phonons below 90 cm⁻¹, and nine tenths below 523, in a spectrum that reaches 785. Half is carried by free paths of over 0.81 nm, in modes that hold 3.2% of the heat capacity. Half is carried by phonons that are faster than 2.9 km/s, and half by those that live longer than 0.29 ps. These medians follow whichever modes still carry the heat, so more scattering can raise them.", "By frequency, in steps of 100 cm⁻¹ from zero, the shares of the heat are 55, 10, 8, 9, 6, 5, 1 and 6%. By branch, counted from the lowest at each wavevector, the first 6 carry 10, 19, 5, 2, 12 and 5%, and the other 54 together 47%.", "These are the 8 modes with the largest shares of the heat on this mesh of 343 wavevectors, each with its number of equivalent wavevectors, its frequency, speed and lifetime, and their joint share: branch 5 at q = (1/7, 1/7, 0), ×12, 42 cm⁻¹, 5.2 km/s, 2.2 ps, 9.4%; branch 2 at q = (1/7, 1/7, 0), ×12, 30 cm⁻¹, 3.6 km/s, 4.0 ps, 8.2%; branch 1 at q = (1/7, 1/7, 0), ×12, 21 cm⁻¹, 2.6 km/s, 5.4 ps, 5.6%; branch 2 at q = (2/7, 1/7, 1/7), ×24, 44 cm⁻¹, 3.2 km/s, 2.0 ps, 4.8%; branch 1 at q = (2/7, 2/7, 0), ×12, 40 cm⁻¹, 2.3 km/s, 3.3 ps, 1.9%; branch 3 at q = (3/7, 1/7, 0), ×24, 50 cm⁻¹, 3.1 km/s, 0.85 ps, 1.7%; branch 2 at q = (3/7, 1/7, 0), ×24, 44 cm⁻¹, 2.1 km/s, 1.8 ps, 1.7%; branch 2 at q = (3/7, 2/7, 1/7), ×48, 66 cm⁻¹, 2.5 km/s, 0.66 ps, 1.7%. The modes nearest Γ also stand for the longer waves that the mesh misses, so their shares, and those of the lowest frequencies, depend on the mesh. The four-phonon rates are sampled at random, so the lifetime and share of a mode that is scattered mostly that way can be far off.", "It would be 40% higher without four-phonon scattering, 1% higher with one isotope of each element, and 1% lower by relaxation times, which treat every collision as resisting the flow. Tunnelling between modes gives 55% of it, or 0.66 W/(m K), which is left out of the shares of the heat above. Our own correction for the longest sound waves, which phono3py's mesh samples poorly, gives 5% of the conductivity. In grains of 100 nm, whose walls scatter every phonon, it is 1.16 W/(m K), or 98% as much. That includes 0.66 W/(m K) of tunnelling, which was calculated again with the walls' scattering added to the modes' widths. Of the heat in those grains, tunnelling aside, half is carried below 93 cm⁻¹ and nine tenths below 524, and the lowest three branches carry 33%. Tunnelling isn't calculated again for the mean values without four-phonon scattering and with one isotope of each element, but is held at 0.66 W/(m K).", "By the fitted force constants, the lowest optical mode at Γ is 21 cm⁻¹, with 100% of its kinetic energy on O (59% on O1 and 41% on O2); and the lowest mode of the waves that double the cell, at H, is 17 cm⁻¹, with 100% of its kinetic energy on O (59% on O1 and 41% on O2). Under 40 cm⁻¹ the fit can be off by tens of cm⁻¹, and can hide a weak instability. A mode can be low because its atoms are heavy, so these shares needn't show which atom is held most loosely.", "At 600 K its phonons are strongly damped. Heat then also shifts their frequencies, which is left out, and can change the value by a third or more.", "A separate calculation of its harmonic spectrum, by frozen waves, found no imaginary mode at its own wavevectors.", "The remaining notes are on the crystal's structure and ground state.", "The ground state's band edges weren't searched for again with spin–orbit coupling, so its gap with that may be too wide."]}, "run_times": {"this_property": ["Drawing of randomly displaced supercells: 1 s on 4 vCPUs (AMD EPYC).", "r²SCAN single point, 20 runs (spin-polarised): from 3.2 min (120 atoms, 4 k-points) to 61 min (200 atoms, 4 k-points) on 16 vCPUs, summing to 6.3 h.", "r²SCAN single point, 2 runs (200 atoms, 2×2×2 k-mesh, spin-polarised): 43 to 55 min each on 32 vCPUs (Intel Xeon).", "PBEsol+U single point, 3 runs (40 atoms, spin-polarised): from 52 s (3×3×3 k-mesh) to 1.9 min (54 k-points) on 4 vCPUs (Intel Xeon), summing to 3.8 min.", "PBEsol+U search for the lowest filling of the orbitals (40 atoms, 4 k-points, spin-polarised, light settings): 37 s on 4 vCPUs (Intel Xeon).", "PBEsol+U relaxation (40 atoms, 3×3×3 k-mesh, spin-polarised, 4 steps): 55 s on 16 vCPUs (Intel Xeon).", "PBEsol+U single point with band energies, 2 runs (40 atoms, 54 k-points, spin-polarised): 60 s (bands at 27 k-points) and 62 s (bands at 20 k-points) on 16 vCPUs (Intel Xeon).", "PBEsol+U DFPT permittivity and Born charges with their ground state (40 atoms, 32 k-points, 32-point k-mesh for the field's response in a reduced basis, spin-polarised): 7.3 min on 16 vCPUs (Intel Xeon).", "phono3py and FourPhonon, phonon Boltzmann transport with three-phonon scattering and randomly sampled four-phonon processes, after a fit of force constants to given forces (20 atoms, 343 three-phonon q-points): 84 s on 16 vCPUs (AMD EPYC).", "Together these used 156 vCPU-hours."]}}